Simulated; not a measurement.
{"formula": "La2Ir4Ge3Sb", "space_group": "P-4m2", "property": "orbital make-up of the electronic states", "method": {"name": "r²SCAN, with Löwdin's projections of the states", "program": "our DFT code", "known_error": "In our tests on 61 crystals, our DFT code and VASP agreed within 0.05 eV on a centre and 1 point on a share nine times in ten, but another choice of orbitals often changes a share by 10 to 60% of itself, and typically moves a centre by 0.1 eV, or by 0.3 for an early metal's d and 0.7 for a metal's p."}, "notes": ["Our DFT code projects the states on free atoms' orbitals, made orthogonal by Löwdin's method, and our own script averages over energy, so counts and shares are approximate.", "A shell's centre is the mean energy of the middle 80% of its filled states, over all its element's atoms, and its marks are the means around their 10% and 90% points. Its count includes its share of the bonds, so a formally empty shell has one too.", "Energies are from the Fermi level, and states are counted down to −12 eV, or −17 for La 5d, Ge 4s, Ge 4p, Sb 5s and Sb 5p. A shell may have gaps between its marks, so its centre is a mean and needn't be a level. Weight in a distant band can pull a mark far out, and the centre too.", "Densities of states are of both spins, and are converged to about 5%, except beside narrow peaks and in dips. Those at the Fermi level are averaged over about 0.1 eV, so beside a steep edge they take in its tail.", "The rest of the states lies in shells that aren't named, such as most elements' outer s, or in no orbital, as between the atoms. Most metals' empty p shells aren't projected on, so their neighbours' counts and shares take in part of that weight.", "The d shell of La is wide enough to take in part of the neighbours' states, so its weight in the filled states and at the Fermi level can be too high.", "The f shell of La is empty in the free atom, so its count is mixed in from other states, and its weight in the filled states and at the Fermi level depends much on the projection.", "These states are calculated without spin–orbit coupling, which would split Ir 5d and Sb 5p."], "structure": {"cell": {"a": 4.346, "c": 10.292}, "sites": [["La", "2g", 0, 0.5, 0.2482], ["Ir", "1a", 0, 0, 0], ["Ir", "1b", 0.5, 0.5, 0], ["Ir", "2g", 0, 0.5, 0.6341], ["Ge", "1c", 0.5, 0.5, 0.5], ["Ge", "2g", 0, 0.5, 0.8736], ["Sb", "1d", 0, 0, 0.5]], "relaxed_in": "r²SCAN", "starting_structure": "a calculated one from the Alexandria database"}, "values": {"filled_shells": {"La 5d": {"electrons_per_atom": 2.1, "centre_eV": -2.9, "lower_mark_eV": -8.2, "upper_mark_eV": -0.4}, "La 4f": {"electrons_per_atom": 0.2, "centre_eV": -2.03, "lower_mark_eV": -5.2, "upper_mark_eV": -0.3}, "Ir 5d": {"electrons_per_atom": 8.1, "centre_eV": -3.03, "lower_mark_eV": -5.3, "upper_mark_eV": -1.3}, "Ge 4s": {"electrons_per_atom": 1.4, "centre_eV": -9.39, "lower_mark_eV": -10.8, "upper_mark_eV": -3.9}, "Ge 4p": {"electrons_per_atom": 2.8, "centre_eV": -3.97, "lower_mark_eV": -6.5, "upper_mark_eV": -1.0}, "Sb 5s": {"electrons_per_atom": 1.4, "centre_eV": -10.58, "lower_mark_eV": -12.2, "upper_mark_eV": -4.7}, "Sb 5p": {"electrons_per_atom": 3.1, "centre_eV": -4.46, "lower_mark_eV": -7.8, "upper_mark_eV": -0.8}}, "states_at_the_fermi_level_per_eV_per_atom": 0.35, "mean_states_per_eV_per_atom_in_ranges_from_the_fermi_level": {"−1.5 to 0 eV": 0.53, "−0.3 to 0 eV": 0.37, "0 to 0.3 eV": 0.37, "0 to 1.5 eV": 0.46}, "shares_at_the_fermi_level_percent": {"Ir 5d": 33, "La 5d": 27, "Ge 4p": 22, "Sb 5p": 5, "La 4f": 3, "Ge 4s": 3, "Sb 5s": 1, "the rest": 7}, "states_at_the_fermi_level_per_eV_per_atom_of_its_element": {"La 5d": 0.48, "La 4f": 0.056, "Ir 5d": 0.28, "Ge 4s": 0.032, "Ge 4p": 0.25, "Sb 5s": 0.022, "Sb 5p": 0.18}}, "ground_state": {"method": "r²SCAN", "program": "our DFT code", "energy_above_hull_meV_per_atom": 20, "magnetic_order": "none"}, "notes_on_the_results": {"notes": ["Within 1.5 eV of the Fermi level the density of states, per eV and atom and averaged over about 0.1 eV, is highest (0.72) at +0.70 eV. It stays above half of that from +0.18 to +1.13 eV. Within 1.5 eV of the Fermi level it is lowest (0.32) at +1.25 eV."]}, "run_times": {"this_property": ["Our DFT code, r²SCAN single point with density of states (10 atoms, 256 k-points, 1,575-point k-mesh for the density of states): 39 s on 16 vCPUs (AMD EPYC)."]}}